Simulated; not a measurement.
{"material": "amorphous Hf₇₇Zr₁₃Lu₅Si₅ oxide", "family": "amorphous high-κ oxides", "design": {"base": "Hf", "second": "Zr", "second_percent": 13, "third": "Lu", "third_percent": 5, "fourth": "Si", "fourth_percent": 5, "nitrogen": 0}, "nominal_atomic_percent": {"Hf": 25.88, "Lu": 1.68, "O": 66.39, "Si": 1.68, "Zr": 4.37}, "method": "One cell of this glass, which learned potentials quenched from the melt and DFT then relaxed. One cell's values scatter about the glass's. Springs kept the hot anions from pairing. So fast a quench leaves more disorder than a real glass has, and the composition may really crystallise or unmix. VASP then calculated the cells in r²SCAN+rVV10 at one k-point, without spin. A cell counts as relaxed if no force is over 0.15 eV/Å. A learned potential proposes how the ions follow a strain or a field, and directions in which it slides are pinned. That can leave one cell's modulus a fifth too high. The moduli are Voigt's averages, an upper bound. Neighbours are counted within 1.32 times the cation's usual distance to its three nearest anions, and their means are over the cations. The mean bond length averages each kind of bond's median. The formation energy is from the elements' crystals and molecules, whose runs had their own cutoff and k-meshes, with no correction. The electrons' responses are plain r²SCAN's. The spectrum is of independent electrons on a finer mesh, with the empty bands raised by HSE06's shift. Tauc's line is fitted where α is 30,000 to 200,000 per cm, and no gap is given where it ends well below the cells' lowest transitions. The index is at 633 nm, from ε∞ in a finite field, with that spectrum's dispersion.", "check_against_measurements": {"summary": "Against measurements on dense films and bulk glasses of oxides and oxynitrides, this method's mean error, and its root-mean-square error in a change, were: density 1% low and 5% (45 cases); Young's modulus 18% low and 21% (29 cases); index 1% high and 3% (34 cases); dielectric constant κ 3% low and 37% (76 cases); Tauc gap 13% low and 23% (31 cases, and 1 with no value). Over amorphous materials of all sorts, they were 1% high and 2% for 50 bond lengths, and 1% high and 13% for 53 coordination numbers. No formation energy or thermal conductivity was compared.", "properties": {"density": {"bar": "met", "least_change_taken_as_resolved": "12%"}, "Young's modulus": {"bar": "missed, with an error in a change of 21% (23% among films), against a bar of 11% and 64% for predicting no change", "least_change_taken_as_resolved": "26%"}, "refractive index": {"bar": "missed, with an error in a change of 4.1% among films, against a bar of 3.5% and 19% for predicting no change", "least_change_taken_as_resolved": "7%"}, "dielectric constant κ": {"bar": "missed, with an error in a change of 37% (45% among films), against a bar of 15% and 90% for predicting no change", "least_change_taken_as_resolved": "57%"}, "Tauc gap": {"bar": "missed, with an error in a change of 23%, against a bar of 9% and 39% for predicting no change", "least_change_taken_as_resolved": "26%"}, "mean bond length": {"bar": "missed, with an error in a change of 2.7% among films, against a bar of 2% and 22% for predicting no change", "least_change_taken_as_resolved": "4%"}, "mean coordination number": {"bar": "missed, with an error in a change of 13% (15% among films), against a bar of 10% and 69% for predicting no change", "least_change_taken_as_resolved": "17%"}}}, "atoms_in_the_cell": {"Hf": 26, "Lu": 2, "O": 67, "Si": 2, "Zr": 4}, "density_g_per_cm3": 8.809, "youngs_modulus_gpa": 162.164, "mean_coordination": 6.529, "mean_bond_length_angstrom": 2.106, "formation_energy_ev_per_atom": -3.679, "static_dielectric_constant": 18.898, "refractive_index": 2.092, "tauc_gap_ev": 5.292, "bulk_modulus_gpa": 164.849, "shear_modulus_gpa": 60.688, "electronic_dielectric_constant": 4.25, "hse06_gap_between_levels_at_gamma_ev": 5.326, "failures": [], "structure_from_the_learned_potential": {"cubic_cell_side_angstrom": 10.751, "positions_angstrom": {"Hf": [[7.571, 7.163, 6.871], [3.006, 10.705, 1.18], [1.544, 2.927, 3.393], [3.988, 4.003, 6.149], [1.538, 0.296, 6.148], [8.458, 6.228, 1.788], [9.933, 6.336, 8.551], [6.197, 0.081, 9.513], [0.417, 4.445, 0.428], [5.574, 7.032, 3.884], [8.995, 4.995, 5.14], [7.0, 10.426, 2.432], [9.028, 2.655, 2.378], [2.738, 8.382, 4.224], [6.495, 2.059, 6.606], [4.082, 0.742, 4.053], [6.113, 6.583, 9.577], [5.291, 2.319, 1.015], [4.828, 9.016, 7.136], [9.407, 0.557, 7.77], [10.364, 9.696, 3.068], [1.634, 9.679, 9.018], [6.327, 3.971, 3.718], [8.513, 8.8, 10.396], [10.632, 0.78, 0.328], [2.613, 6.557, 8.773]], "Lu": [[1.27, 5.327, 5.96], [3.679, 5.284, 1.239]], "O": [[9.873, 4.369, 9.34], [10.178, 1.668, 9.279], [3.304, 9.803, 2.97], [6.413, 8.649, 3.049], [0.078, 1.616, 6.705], [2.984, 1.685, 2.348], [0.192, 9.989, 7.557], [1.915, 4.228, 1.872], [2.476, 4.028, 4.806], [4.884, 3.797, 2.293], [10.749, 2.592, 1.197], [9.375, 8.486, 1.605], [0.848, 7.708, 9.021], [2.578, 0.404, 7.936], [0.986, 5.427, 8.097], [9.692, 6.791, 10.541], [5.64, 8.96, 9.144], [3.999, 3.358, 10.597], [0.935, 8.028, 2.678], [9.095, 0.52, 1.803], [10.399, 2.322, 3.738], [3.246, 5.669, 7.044], [1.291, 7.009, 4.727], [6.314, 4.747, 10.383], [6.994, 9.94, 0.519], [0.923, 10.638, 1.885], [1.527, 3.346, 9.801], [0.856, 9.743, 4.69], [5.048, 5.1, 4.808], [5.012, 2.448, 4.966], [9.37, 6.903, 3.701], [5.689, 7.083, 7.581], [10.22, 4.119, 6.476], [8.184, 10.486, 9.148], [5.011, 2.984, 7.655], [6.563, 5.819, 2.555], [8.067, 0.56, 6.22], [8.858, 4.27, 0.854], [8.574, 8.004, 8.513], [5.129, 0.509, 2.096], [7.282, 7.253, 0.324], [2.304, 1.499, 4.739], [5.632, 0.253, 7.518], [3.761, 6.969, 2.926], [10.705, 5.992, 1.849], [7.45, 3.483, 5.468], [7.883, 2.403, 8.031], [10.512, 9.594, 10.31], [0.131, 4.977, 4.108], [2.361, 8.966, 0.153], [8.396, 4.4, 3.271], [6.915, 8.948, 6.11], [4.394, 7.898, 5.349], [1.761, 6.049, 10.747], [3.073, 8.459, 8.043], [9.538, 6.568, 6.518], [7.032, 2.195, 2.586], [7.747, 5.584, 8.405], [4.192, 6.354, 10.046], [3.464, 10.133, 5.582], [2.361, 3.083, 7.391], [6.829, 2.033, 10.494], [6.162, 0.166, 4.525], [8.518, 9.992, 4.044], [1.816, 0.725, 10.336], [7.275, 6.23, 5.159], [4.393, 0.773, 10.399]], "Si": [[0.219, 6.548, 3.452], [7.434, 10.2, 5.234]], "Zr": [[7.824, 3.745, 9.649], [3.152, 2.254, 9.154], [0.362, 3.212, 8.035], [0.644, 7.752, 0.578]]}}, "structure_relaxed_by_dft": {"cubic_cell_side_angstrom": 10.692, "positions_angstrom": {"Hf": [[7.53, 7.102, 6.822], [3.003, 10.645, 1.163], [1.495, 2.918, 3.352], [3.964, 3.977, 6.112], [1.531, 0.302, 6.118], [8.413, 6.182, 1.765], [9.883, 6.295, 8.5], [6.163, 0.078, 9.448], [0.451, 4.402, 0.425], [5.562, 7.025, 3.879], [8.948, 4.938, 5.096], [6.968, 10.438, 2.394], [8.974, 2.641, 2.376], [2.714, 8.349, 4.21], [6.445, 1.992, 6.506], [4.04, 0.749, 4.012], [6.098, 6.536, 9.517], [5.263, 2.334, 0.988], [4.79, 8.959, 7.099], [9.336, 0.573, 7.739], [10.307, 9.633, 3.061], [1.623, 9.627, 8.971], [6.273, 3.972, 3.7], [8.455, 8.752, 10.348], [10.59, 0.793, 0.337], [2.608, 6.521, 8.738]], "Lu": [[1.27, 5.295, 5.942], [3.694, 5.319, 1.268]], "O": [[9.825, 4.356, 9.295], [10.058, 1.705, 9.275], [3.284, 9.756, 2.952], [6.368, 8.675, 3.079], [0.07, 1.612, 6.686], [2.938, 1.686, 2.309], [0.189, 9.939, 7.52], [1.931, 4.253, 1.877], [2.474, 4.009, 4.753], [4.837, 3.769, 2.297], [0.085, 2.573, 1.296], [9.325, 8.438, 1.597], [0.825, 7.662, 8.979], [2.596, 0.396, 7.887], [0.991, 5.385, 8.081], [9.612, 6.747, 10.484], [5.609, 8.886, 9.107], [3.997, 3.365, 10.503], [0.946, 7.983, 2.664], [9.036, 0.533, 1.771], [10.286, 2.307, 3.785], [3.246, 5.638, 7.025], [1.276, 6.975, 4.708], [6.314, 4.699, 10.364], [6.929, 9.885, 0.516], [0.924, 10.569, 1.883], [1.537, 3.307, 9.75], [0.853, 9.677, 4.679], [5.014, 5.096, 4.795], [4.971, 2.456, 4.932], [9.317, 6.877, 3.677], [5.655, 7.028, 7.535], [10.153, 4.093, 6.457], [8.141, 10.406, 9.099], [4.978, 2.92, 7.614], [6.482, 5.811, 2.513], [8.026, 0.506, 6.194], [8.848, 4.208, 0.844], [8.487, 7.937, 8.468], [5.078, 0.526, 2.079], [7.227, 7.218, 0.341], [2.258, 1.495, 4.687], [5.596, 0.224, 7.46], [3.746, 6.955, 2.916], [10.638, 5.961, 1.827], [7.434, 3.425, 5.405], [7.825, 2.344, 7.956], [10.45, 9.553, 10.263], [0.136, 4.928, 4.063], [2.361, 8.905, 0.149], [8.328, 4.405, 3.219], [6.859, 8.855, 6.03], [4.359, 7.851, 5.333], [1.758, 6.02, 10.69], [3.041, 8.407, 7.996], [9.499, 6.523, 6.468], [6.981, 2.163, 2.574], [7.7, 5.518, 8.335], [4.187, 6.327, 9.996], [3.438, 10.085, 5.549], [2.343, 3.07, 7.311], [6.819, 1.986, 10.433], [6.117, 0.229, 4.544], [8.473, 9.963, 3.997], [1.804, 0.711, 10.262], [7.236, 6.154, 5.106], [4.377, 0.775, 10.333]], "Si": [[0.224, 6.513, 3.427], [7.376, 10.121, 5.18]], "Zr": [[7.805, 3.69, 9.58], [3.184, 2.245, 9.062], [0.365, 3.192, 8.001], [0.629, 7.711, 0.57]]}}, "run_times": ["melt and quench on the learned potential PET-MAD-S 1.6 (with VASP's single points, to correct its pressure), 6 runs (98 to 101 atoms): 10,588 to 11,398 s each on 4 vCPUs (AMD EPYC).", "r²SCAN+rVV10 relaxation in VASP, 6 runs (98 to 101 atoms): 352 to 1,057 s each on 16 vCPUs (AMD EPYC, Intel Xeon).", "r²SCAN response to a field in VASP, 4 runs (99 to 101 atoms): 852 to 2,803 s each on 16 vCPUs (AMD EPYC, Intel Xeon).", "r²SCAN+rVV10 force constants in VASP, 4 runs (99 to 101 atoms): 622 to 1,097 s each on 16 vCPUs (AMD EPYC, Intel Xeon).", "r²SCAN+rVV10 elastic constants in VASP, 6 runs (98 to 101 atoms): 890 to 2,225 s each on 16 vCPUs (AMD EPYC, Intel Xeon).", "HSE06 levels in VASP, 4 runs (99 to 101 atoms): 296 to 463 s each on 16 vCPUs (AMD EPYC).", "r²SCAN optical spectrum in VASP, 4 runs (99 to 101 atoms): 591 to 1,159 s each on 16 vCPUs (AMD EPYC)."]}